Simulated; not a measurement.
{"formula": "GaHf4S8", "space_group": "R-3m", "property": "orbital make-up of the electronic states", "method": {"name": "r²SCAN, with Löwdin's projections of the states", "program": "our DFT code", "known_error": "In our tests on 61 crystals, our DFT code and VASP agreed within 0.05 eV on a centre and 1 point on a share nine times in ten, but another choice of orbitals often changes a share by 10 to 60% of itself, and typically moves a centre by 0.1 eV, or by 0.3 for an early metal's d and 0.7 for a metal's p."}, "notes": ["Our DFT code projects the states on free atoms' orbitals, made orthogonal by Löwdin's method, and our own script averages over energy, so counts and shares are approximate.", "A shell's centre is the mean energy of the middle 80% of its filled states, over all its element's atoms, and its marks are the means around their 10% and 90% points. Its count includes its share of the bonds, so a formally empty shell has one too.", "Energies are from the Fermi level, and states are counted down to −17 eV. A shell may have gaps between its marks, so its centre is a mean and needn't be a level. Weight in a distant band can pull a mark far out, and the centre too.", "Densities of states are of both spins, and are converged to about 5%, except beside narrow peaks and in dips. Those at the Fermi level are averaged over about 0.1 eV, so beside a steep edge they take in its tail.", "The rest of the states lies in shells that aren't named, such as most elements' outer s, or in no orbital, as between the atoms. Most metals' empty p shells aren't projected on, so their neighbours' counts and shares take in part of that weight.", "These states are calculated without spin–orbit coupling, which would split Hf 5d."], "caution": "The crystal's structure or ground state is in some doubt; see the notes after the results.", "structure": {"cell": {"a": 7.23, "c": 21.034}, "sites": [["Ga", "3a", 0, 0, 0], ["Hf", "3b", 0, 0, 0.5], ["Hf", "9d", 0.5, 0, 0.5], ["S", "6c", 0, 0, 0.2355], ["S", "18h", 0.1667, 0.8333, 0.5704]], "relaxed_in": "r²SCAN", "starting_structure": "a calculated one from the Alexandria database"}, "values": {"filled_shells": {"Ga 4s": {"electrons_per_atom": 1.9, "centre_eV": -4.55, "lower_mark_eV": -7.6, "upper_mark_eV": -1.8}, "Ga 4p": {"electrons_per_atom": 1.0, "centre_eV": null, "lower_mark_eV": null, "upper_mark_eV": -3.6}, "Hf 5d": {"electrons_per_atom": 2.7, "centre_eV": null, "lower_mark_eV": null, "upper_mark_eV": -2.0}, "S 3p": {"electrons_per_atom": 4.6, "centre_eV": -4.2, "lower_mark_eV": -6.0, "upper_mark_eV": -2.6}}, "states_at_the_fermi_level_per_eV_per_atom": 0.32, "mean_states_per_eV_per_atom_in_ranges_from_the_fermi_level": {"−1.5 to 0 eV": 0.06, "−0.3 to 0 eV": 0.23, "0 to 0.3 eV": 0.35, "0 to 1.5 eV": 0.47}, "shares_at_the_fermi_level_percent": {"Hf 5d": 72, "S 3p": 18, "Ga 4p": 1, "Ga 4s": 1, "the rest": 8}, "states_at_the_fermi_level_per_eV_per_atom_of_its_element": {"Ga 4s": 0.03, "Ga 4p": 0.042, "Hf 5d": 0.74, "S 3p": 0.092}}, "ground_state": {"method": "r²SCAN", "program": "our DFT code", "energy_above_hull_meV_per_atom": 57, "magnetic_order": "none"}, "notes_on_the_results": {"notes": ["Part of Ga 4p lies far down, among the s bands, which pull its lower mark down to −14.3 eV, and can pull its centre too, which comes out at −6.95 eV, so neither is given as a value.", "Part of Hf 5d lies far down, among the s bands, which pull its lower mark down to −12.8 eV, and can pull its centre too, which comes out at −5.25 eV, so neither is given as a value.", "Within 1.5 eV of the Fermi level the density of states, per eV and atom and averaged over about 0.1 eV, is highest (0.70) at +0.80 eV. Unaveraged, it is under 0.002, as in a gap or a very light band, from about −0.94 to −0.44 eV.", "The remaining notes are on the crystal's structure and ground state.", "Learned potentials relaxed some other structures of this formula and put them higher, and DFT didn't calculate them, so one may still be lower.", "The ground state's Fermi level lies about 0.4 eV above a gap of about 0.5 eV, with 1 electron between them for every 13 atoms."]}, "run_times": {"this_property": ["Our DFT code, r²SCAN single point with density of states (13 atoms, 6×6×6 k-mesh, 11×11×11 k-mesh for the density of states): 30 s on 16 vCPUs (AMD EPYC)."]}}